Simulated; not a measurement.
{"formula": "SrAgIn5", "space_group": "P4/mmm", "property": "optical response and colour of a metal", "method": {"name": "r²SCAN", "program": "dft", "known_error": "In our tests on 21 metals, its reflectance near 633 nm missed the measured one by 4 percentage points in the median, but by 19 to 28 in copper, TiN and AuAl₂, and in an earlier test by 38 in VN."}, "notes": ["The spectrum is that of independent particles, without local fields or spin–orbit coupling. The free electrons' damping isn't calculated, but taken as 0.1 eV. The transitions between bands are smeared by 0.1 eV, and their lifetimes, which would smooth peaks and dips, are left out.", "A reflectance is a flat surface's at normal incidence, and the colour is that of its mirror reflection in daylight. They and ε are means over polarisations. The film is free-standing and has that mean ε, and the sunlight is AM1.5G. The sphere is far smaller than the wavelength, and a value for a range is a mean over photon energy.", "The lowest plasmon is taken as the first energy at which ε₁ rises through zero with an ε₂ under 2, or under 5 if that zero is sharp. The strongest peak of energy loss can lie far higher. Over 8 eV ε₁ often grazes zero, so the plasmon can be many eV wide, and another zero could have counted. Its energy hasn't been tested against measurement."], "values": {"unscreened_plasma_energy_of_free_electrons_eV": 6.17, "least_unscreened_plasma_energy_over_polarisations_eV": 5.29, "polarisation_of_plasmon_and_onset": "across c", "lowest_plasmon_eV": 11.29, "interband_onset_eV": null, "reflectance_percent": {"450 nm": 73, "550 nm": 76, "633 nm": 78, "650 nm": 78}, "permittivity_at_633_nm": {"ε1": -21, "ε2": 18}, "interband_ε2": {"0.5 eV": 75, "0.75 eV": 57, "1 eV": 47, "1.25 eV": 39, "1.5 eV": 31, "2 eV": 17, "3 eV": 7.3, "5 eV": 3.5}, "plasmonic_quality_−ε1/ε2_at_633_nm": 1.1, "colour_CIELAB": {"L*": 90, "a*": 0, "b*": 3, "C*": 3}, "sunlight_absorbed_by_an_opaque_piece_percent": 23, "daylight_through_a_10_nm_film_percent": 22, "width_of_hyperbolic_range_eV": 0.0, "absorption_of_a_small_sphere_in_water_um2_per_um3": {"400 to 700 nm": 14, "700 to 1350 nm": 2.7}, "mean_interband_ε2_from_800_to_2500_nm": 48}, "structure": {"cell": {"a": 4.906, "c": 7.637}, "sites": [["Sr", "1a", 0, 0, 0], ["Ag", "1b", 0, 0, 0.5], ["In", "1c", 0.5, 0.5, 0], ["In", "4i", 0, 0.5, 0.2977]], "relaxed_in": "r²SCAN", "starting_structure": "a calculated one from the Alexandria database"}, "ground_state": {"method": "r²SCAN", "program": "dft", "energy_above_hull_meV_per_atom": 60, "magnetic_order": "none"}, "notes_on_the_results": {"notes": ["The free electrons' plasma energy is 6.17 eV (6.6 across c and 5.3 along c). The plasmon is given for light polarised across c, where the crystal conducts best. With the transitions between bands, the lowest plasmon lies at 11.29 eV, where that polarisation's ε₁ rises through zero and ε₂, with the free electrons' part, is 0.38.", "For light polarised across c, the ε₂ of the transitions between bands is already over 1 at 0.3 eV, the lowest energy that is looked at, so no onset is given. A clear window, in which it stays under 1 just above the plasmon, is looked for only where the plasmon lies under 5 eV.", "At 633 nm, depending on the polarisation, it reflects 79% across c and 76% along c, a contrast of 3 points.", "The absorption of a small sphere of it in water has no strong, clear peak between 0.5 and 5 eV, but rises to 147 μm² per μm³ by 5 eV. The sphere's plasmon needs ε₁ near −3.5 and a small ε₂."]}, "run_times": {"this_property": ["r²SCAN single point with independent-particle optics (7 atoms, 384 k-points, 192-point k-mesh for the optics, 105 bands, k·p interpolation between the k-points): 62 s on 4 vCPUs (Intel Xeon)."]}}